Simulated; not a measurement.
{"formula": "HfTaNiSi2", "space_group": "C2/m", "property": "Bader charges", "method": {"name": "r²SCAN, with Bader's analysis of the density", "program": "our DFT code", "known_error": "In our tests on over 100 crystals, our DFT code's and VASP's mean charges of an element differed by 0.01 e in the median, and by about 0.3 e at most, in perchlorates, where our DFT code's match a calculation with all the electrons."}, "notes": ["Sites are numbered by element in the order of the structure's list, and are given only where an element's atoms differ by 0.05 e or more.", "A Bader charge is not an oxidation state: in a salt it's usually smaller, and in an alloy it also counts how the atoms share the space.", "Our own script averages the atoms' charges, and gives any maximum of the density on a bond between two like atoms of a non-metal or metalloid to those atoms.", "Electrons between the atoms, as in an electride, count as an atom's unless the density has a maximum there.", "The values leave out spin–orbit coupling."], "values": {"mean_charges_e": {"Hf": 1.57, "Ta": 0.99, "Ni": -0.99, "Si": -0.79}, "charges_of_unlike_sites_e": {"Si1": -0.49, "Si2": -1.09}, "mean_basin_volumes_Å3": {"Hf": 12.9, "Ta": 15.6, "Ni": 13.5, "Si": 15.6}}, "structure": {"cell": {"a": 9.449, "b": 3.813, "c": 9.235, "beta": 118.2}, "sites": [["Hf", "4i", 0.0075, 0, 0.1796], ["Ta", "4i", 0.1896, 0, 0.5996], ["Ni", "4i", 0.2862, 0, 0.1549], ["Si", "4i", 0.3497, 0, 0.9335], ["Si", "4i", 0.475, 0, 0.6129]], "relaxed_in": "r²SCAN", "starting_structure": "a calculated one from the Open Quantum Materials Database"}, "ground_state": {"method": "r²SCAN", "program": "our DFT code", "energy_above_hull_meV_per_atom": 34, "magnetic_order": "none"}, "run_times": {"this_property": ["Our DFT code, r²SCAN single point with Bader charges (10 atoms, 588 k-points): 18 s on 16 vCPUs (AMD EPYC)."]}}